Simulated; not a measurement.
{"formula": "Na4Y3VO8", "space_group": "C2/m", "property": "refractive index and optical absorption", "method": {"name": "r²SCAN+U by independent particles, moved to HSE06's gap, without excitons, local fields, phonons or spin–orbit coupling", "program": "dft", "known_error": "We have no test on magnets, and in our tests on 54 other crystals with direct gaps over 1.2 eV, it missed the refractive index measured below the gap by 3% on average."}, "notes": ["In a magnet one shift for all transitions is crude, and those within an ion's own shell, which colour many such crystals, are missing.", "The onsets share the error of HSE06's gap. In our tests on seven magnetic oxides of Ti or V, HSE06's gap was 0.9 to 2.2 eV wider than the measured one.", "The remaining notes are on the crystal's structure and ground state.", "In our tests on oxides, the gap in r²SCAN with a U missed measured ones by 0.5 eV on average, and was about as often too wide as too narrow.", "r²SCAN+U can choose the wrong magnetic order, or give one to a crystal that really has none."], "values": {"refractive_index_at_long_wavelengths": 1.82, "electronic_permittivity": 3.29, "refractive_index_at_589_nm": 1.84, "refractive_index_at_589_nm_by_polarisation": {"at 46° from c": 1.77, "at 11° from a": 1.86, "along b": 1.89}, "birefringence_at_long_wavelengths": 0.112, "birefringence_at_589_nm": 0.122, "abbe_number": 40, "onset_of_direct_absorption_at_1_per_μm_eV": 5.04, "onset_above_band_gap_eV": 1.85, "onset_of_direct_absorption_at_10_per_μm_eV": 5.14, "direct_absorption_at_589_nm_per_μm": 0, "efficiency_of_an_ideal_solar_cell_0.5_μm_thick_by_direct_absorption_percent": 0.1}, "structure": {"cell": {"a": 11.496, "b": 6.605, "c": 6.666, "beta": 124.88}, "sites": [["Na", "2a", 0, 0, 0], ["Na", "2b", 0, 0.5, 0], ["Na", "4e", 0.25, 0.25, 0], ["Y", "2c", 0, 0, 0.5], ["Y", "4f", 0.25, 0.25, 0.5], ["V", "2d", 0, 0.5, 0.5], ["O", "4i", 0.2376, 0, 0.7153], ["O", "4i", 0.2638, 0, 0.2828], ["O", "8j", 0.0089, 0.2689, 0.2955]], "relaxed_in": "r²SCAN+U (U = 1 eV on V)", "starting_structure": "a calculated one from the Alexandria database"}, "ground_state": {"method": "r²SCAN+U", "program": "dft", "energy_above_hull_meV_per_atom": 59, "magnetic_order": "antiferromagnetic"}, "notes_on_the_results": {"notes": ["Every transition is moved up by 1.54 eV, which makes the least direct gap 3.23 eV, as in HSE06. The band gap in HSE06 is 3.19 eV, and without phonons nothing is absorbed between the two. The calculated cell, of 32 atoms, is nearly 8 copies of a smaller one, whose bands it folds together, so the least direct gap here may be an indirect gap of that smaller cell.", "The transition across r²SCAN+U's least direct gap is forbidden or nearly so: its Kane energy 2|p|²/m is under 0.01 eV. No transition at that point up to 3.0 eV higher has a mean Kane energy of 1 eV.", "Direct absorption that is under 1 per μm, but can still matter in a thick piece, begins at the least direct gap of 3.23 eV.", "Some polarisation reaches 1 per μm at 4.92 eV, and at 5.14 eV all of them do, a spread of 0.22 eV. The first polarisation lies at 13° from c and the last nearly perpendicular to the bc plane, 69° apart. In between, the strongest absorption falls back to 1.1 per μm, at 5.00 eV.", "Up to 10 eV, the mean ε₂, smoothed by 0.1 eV, has peaks of 0.85 at 5.3 eV, 4.0 at 8.0 eV and 3.9 at 9.5 eV.", "Sunlight (AM1.5G) offers 1.1 mA/cm² above the band gap of 3.19 eV, of which a film 500 nm thick on a mirror, with no reflection at its front, absorbs 0.1. With only the radiative loss of a perfect absorber with that gap, a film's efficiency would be 0.1%."]}, "run_times": {"this_property": ["HSE06 single point with band energies (32 atoms, 24 k-points, bands at 5 k-points, spin-polarised): 4.0 min on 16 vCPUs (Intel Xeon).", "r²SCAN+U single point with independent-particle optics (32 atoms, 100 k-points, 50-point k-mesh for the optics, 261 bands, k·p interpolation between the k-points, spin-polarised): 2.7 min on 16 vCPUs (Intel Xeon).", "r²SCAN+U single point with independent-particle optics (32 atoms, 100 k-points, 1 k-point for the optics, 85 empty bands, spin-polarised): 77 s on 16 vCPUs (Intel Xeon).", "Together these used 2.1 vCPU-hours."]}}